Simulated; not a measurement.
{"formula": "Sr2Ca2Pt3", "space_group": "R-3m", "property": "orbital make-up of the electronic states", "method": {"name": "r²SCAN, with Löwdin's projections of the states", "program": "our DFT code", "known_error": "In our tests on 61 crystals, our DFT code and VASP agreed within 0.05 eV on a centre and 1 point on a share nine times in ten, but another choice of orbitals often changes a share by 10 to 60% of itself, and typically moves a centre by 0.1 eV, or by 0.3 for an early metal's d and 0.7 for a metal's p."}, "notes": ["Our DFT code projects the states on free atoms' orbitals, made orthogonal by Löwdin's method, and our own script averages over energy, so counts and shares are approximate.", "A shell's centre is the mean energy of the middle 80% of its filled states, over all its element's atoms, and its marks are the means around their 10% and 90% points. Its count includes its share of the bonds, so a formally empty shell has one too.", "Energies are from the Fermi level, and states are counted down to −12 eV. A shell may have gaps between its marks, so its centre is a mean and needn't be a level. Weight in a distant band can pull a mark far out, and the centre too.", "Densities of states are of both spins, and are converged to about 5%, except beside narrow peaks and in dips. Those at the Fermi level are averaged over about 0.1 eV, so beside a steep edge they take in its tail.", "The rest of the states lies in shells that aren't named, such as most elements' outer s, or in no orbital, as between the atoms. Most metals' empty p shells aren't projected on, so their neighbours' counts and shares take in part of that weight.", "The empty d shells of Sr and Ca are projected on for the shares, and not for the counts.", "The d shells of Sr and Ca are wide enough to take in part of the neighbours' states, so their weight at the Fermi level can be too high.", "These states are calculated without spin–orbit coupling, which would split Pt 5d."], "values": {"filled_shells": {"Pt 5d": {"electrons_per_atom": 9.5, "centre_eV": -2.81, "lower_mark_eV": -3.5, "upper_mark_eV": -2.0}}, "states_at_the_fermi_level_per_eV_per_atom": 0.29, "mean_states_per_eV_per_atom_in_ranges_from_the_fermi_level": {"−1.5 to 0 eV": 0.2, "−0.3 to 0 eV": 0.26, "0 to 0.3 eV": 0.35, "0 to 1.5 eV": 0.55}, "shares_at_the_fermi_level_percent": {"Sr 4d": 31, "Ca 3d": 18, "Pt 5d": 12, "the rest": 39}, "states_at_the_fermi_level_per_eV_per_atom_of_its_element": {"Sr 4d": 0.32, "Ca 3d": 0.18, "Pt 5d": 0.083}}, "structure": {"cell": {"a": 4.968, "c": 25.451}, "sites": [["Sr", "6c", 0, 0, 0.1224], ["Ca", "6c", 0, 0, 0.3712], ["Pt", "3a", 0, 0, 0], ["Pt", "6c", 0, 0, 0.2543]], "relaxed_in": "r²SCAN", "starting_structure": "a calculated one from the Alexandria database"}, "ground_state": {"method": "r²SCAN", "program": "our DFT code", "energy_above_hull_meV_per_atom": 59, "magnetic_order": "none"}, "notes_on_the_results": {"notes": ["Within 1.5 eV of the Fermi level the density of states, per eV and atom and averaged over about 0.1 eV, is highest (0.74) at +1.20 eV. Within 1.5 eV of the Fermi level it is lowest (0.031) at −1.30 eV."]}, "run_times": {"this_property": ["Our DFT code, r²SCAN single point with density of states, 2 runs (7 atoms, 9×9×9 k-mesh, 16×16×16 k-mesh for the density of states): 24 to 29 s each on 16 vCPUs (AMD EPYC).", "Of these, the runs added for the analysis of the shells (methods run: r²SCAN) used 6.4 vCPU-minutes.", "Of these, the runs added for the analysis of the Fermi level (methods run: r²SCAN) used 7.7 vCPU-minutes.", "A calculation may also rest on runs that weren't added for it."]}}